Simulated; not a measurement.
{"subject": "A step of wet etching: the Si–Si bond of Si(SiH₃)₂(OH)–SiH₃, attacked in water by water, helped by F⁻, with 3 further water molecules", "context": "The cluster is a free molecule that stands for one site of silicon, with no lattice to hold it. The etchant is met in ammonium fluoride. Clusters and etchants are crossed systematically, so this needn't be a workable etch, and one step's rate isn't a film's etch rate.", "cluster_smiles": "O[Si:1]([SiH3])([SiH3])[SiH3:2]", "etchant_smiles": "[OH2:3].[F-]", "numbered_atoms": "1 is the centre, 2 leaves it, and 3 or an atom like it attacks. Protons on N, O, S and halogens are free to move, so the names are of the starting forms.", "total_charge": -1, "method": {"search": "A learned potential (OrbMol-v2), with a correction for the solvent that we fitted to DFT, searched at random for the complexes, intermediates and saddles, with protons passing directly or by way of the other molecules. It kept only paths on which the named etchant breaks the named bond, though a water may bind the centre too, and which leave the cluster's other bonds whole. So an attack by another of the molecules, on another bond or on a capping group may be faster. Most of that search ran on a quicker network that we taught to copy the potential, which then refined the lowest. All structures are closed shells, so no path by way of radicals, or of the solid's own electrons and holes, was searched.", "structures_and_vibrations": "B3LYP-D4 in PySCF, in a C-PCM continuum of water with SMD's radii (but at least 2 Å for metals), then converged the lowest candidates, followed each saddle downhill to both its ends by relaxations in short steps, and gave the vibrations, by differences of its forces. Its basis is def2-SVP on H to F, and def2-TZVP on heavier atoms without the main groups' f functions, with diffuse functions on N, chalcogens and halogens. Every structure, vibration and energy here is from DFT or beyond. ", "energies": "Final energies are single points by PySCF, in the def2-TZVPD basis with density fitting, in SMD's continuum of water at 25 °C, with SMD18's radii for Br and I and at least 2 Å for each metal. Elements past Kr have def2's scalar-relativistic core potentials, and there is no other relativity, no spin–orbit coupling and no counterpoise correction. The second continuum is C-PCM, with 1.2 times the van der Waals radii (1.32 Å for H, and at least 2.4 Å for metals) and no surface tensions. The values in a vacuum are on the same structures. There most ions with two or more negative charges don't bind their last electrons, which only the basis holds in. CCSD(T) is a composite estimate of its basis limit in a vacuum, with ωB97M-V's solvation energy added: Hartree–Fock in quadruple zeta, MP2's correlation extrapolated from triple and quadruple zeta (both by PySCF), and Psi4's DLPNO-CCSD(T) less its local MP2 in triple zeta, with its normal cut-offs, but for a tight one on pairs and looser ones on triples. The bases are jun-cc-pV(n+d)Z for H, B to F and Al to Cl, cc-pwCVnZ for the d block, and aug-cc-pwCVnZ less its highest diffuse shell for the heavier p block, with core potentials from Cu on. The d block's outer cores and the heavier p block's d shells are correlated, and other cores are frozen. On 14 small reactions of ours, the local approximation was 0.014 eV (0.6% of their mean size) from canonical CCSD(T) on average, and at most 0.04 eV (3%), and bound every complex a little too weakly.", "charges_and_bond_orders": "Charges, Wiberg's bond orders (both in intrinsic atomic orbitals) and frontier levels are ωB97M-V's in SMD. Atoms are numbered by their lines in that point's own structure, and angles are in degrees.", "free_energies": "A free energy adds to each method's energy the zero-point and thermal terms of a rigid rotor and harmonic oscillator, with Grimme's free-rotor entropy for soft modes, at 1 mol/L. Each state is the lowest arrangement that was found for it, with no symmetry number or entropy of conformers, so values are for one bond. Changes of conformer and of hydrogen bonds, the moves of protons away from an intermediate's centre or within the reactants' and products' complexes, and a metal's uptake of water are all taken to be fast.", "barriers_and_rates": "The barrier is the largest rise in free energy along the path, from the separate reactants, their complex, or any intermediate that is reached before that rise's top. B3LYP-D4, with estimated thermal terms, judges which minima off the path are so reached. But where such a minimum seemed deep enough to raise the barrier, and its way in lay within about 30 kJ/mol of that top, ωB97M-V at 25 °C settles it for all methods. Every method's barrier is along the path that is lowest by ωB97M-V, which needn't be its own lowest. Rates are Eyring's, with no tunnelling or recrossing. The continuum is that of pure water at 25 °C at every temperature, which is a rough stand-in for a hot or concentrated bath, and its own entropy is counted in the energy. Bringing molecules together costs a gas's entropy here, so a barrier from the separate reactants probably grows too fast with temperature, by roughly 15 kJ/mol in 100 K, and these rates give no reliable activation energy."}, "known_errors": "These calculations missed their check against measurements, in every method. On 31 measured rates of molecules in water, ωB97M-V's barriers are 13 kJ/mol (17%) off on average, which is over a hundredfold in rate. It orders 49 of 53 clearly different pairs of molecules' rates rightly, but its differences are about as far off as the measured ones are large. Against 19 etch rates of Si, Ge and their compounds, each taken as one site's barrier, it's 27 kJ/mol (30%) off, and orders only 16 of 21 clear pairs rightly, so it doesn't predict selectivities. Its 22 activation energies are 30 kJ/mol (51%) too low on average. No molecule tested an oxidation, fluoride's attack on Si, or any bond of Si or Ge but Si–O, and nothing tested HfO₂, ZrO₂, a low-k film or any III–V compound but AlN. For Si–Si and Si–H bonds, ωB97M-V's barriers are 4 kJ/mol (5%) off on average against five etch rates of silicon, in baths with no oxidant. Water's own path also runs in such a bath, so a barrier above water's doesn't mean that this etchant slows the step. In our own tests, three new searches in place of the one, with an earlier and less thorough way of following them up, moved 102 barriers by 4 kJ/mol (6%) on average, 13 of them by over 10, and by at most 26. Converging and vibrating the structures again in a triple-zeta basis on every atom moved 21 smaller cases' barriers by 1.2 kJ/mol (1.4%) on average, and by at most 4. The forces leave out the grid's response. Adding it, on a finer grid, moved 34 structures' free energies by 0.3 kJ/mol on average (0.4% of a typical barrier), and by at most 3.", "separate_reactants": {"about": "The zero of every level is the cluster alone at 1 mol/L, and the etchant together with its waters at 1 mol/L, each in the continuum. The etchant's waters are arranged as in a further search, for forms with fewer hydrogen bonds, whose softer vibrations lower the free energy. ", "cluster": {"centre": "Si2", "centre's_charge": 0.52, "centre's_neighbours": [{"atoms": "Si2–Si5", "group": "SiH₃, which leaves", "length_ang": 2.355, "bond_order": 0.95, "charge": 0.36}, {"atoms": "Si2–O1", "group": "OH", "length_ang": 1.682, "bond_order": 0.74, "charge": -0.9, "hydrogen_bonds_accepted": 0, "angle_from_the_leaving_atom": 111}, {"atoms": "Si2–Si3", "group": "SiH₃", "length_ang": 2.348, "bond_order": 0.97, "charge": 0.39, "angle_from_the_leaving_atom": 110}, {"atoms": "Si2–Si4", "group": "SiH₃", "length_ang": 2.355, "bond_order": 0.95, "charge": 0.36, "angle_from_the_leaving_atom": 109}], "highest_filled_eV": -9.275, "lowest_empty_eV": 0.667}, "etchant_with_its_waters": {"molecules": "F⁻ + 4 H₂O", "highest_filled_eV": -11.175, "imaginary_modes_counted_as_real_per_cm": ["52i", "10i"]}}, "mechanism": "direct: no adduct of the new group was found to lie on the path", "lowest_path_found": [{"point": "the reactants' complex", "molecules": "Si₄H₁₀O + F⁻ + 4 H₂O", "free_energy_at_25_C_kJ_per_mol": {"ωB97M-V": 33.7, "PBE0-D3(BJ)": 29.0, "r²SCAN-D4": 24.5, "LC-ωPBE-D3(BJ)": 37.1, "ωB97M-V in C-PCM": 28.8}, "energy_without_thermal_terms_by_ωB97M-V_kJ_per_mol": -48.1, "centre": "Si2", "centre's_charge": 0.52, "centre's_neighbours": [{"atoms": "Si2–Si5", "group": "SiH₃, which leaves", "length_ang": 2.357, "bond_order": 0.95, "charge": 0.34}, {"atoms": "Si2–O1", "group": "OH", "length_ang": 1.665, "bond_order": 0.76, "charge": -0.91, "hydrogen_bonds_accepted": 1, "angle_from_the_leaving_atom": 112}, {"atoms": "Si2–Si3", "group": "SiH₃", "length_ang": 2.354, "bond_order": 0.96, "charge": 0.36, "angle_from_the_leaving_atom": 108}, {"atoms": "Si2–Si4", "group": "SiH₃", "length_ang": 2.351, "bond_order": 0.96, "charge": 0.37, "angle_from_the_leaving_atom": 108}]}, {"point": "saddle 1", "what": "Between the two ends of its descents, Si2–O6 forms, Si2–Si5 breaks and H22 moves from O6 to F7.", "unstable_mode_per_cm": "35i", "that_mode_mostly_changes": ["Si2–Si5"], "free_energy_at_25_C_kJ_per_mol": {"ωB97M-V": 100.3, "PBE0-D3(BJ)": 103.4, "r²SCAN-D4": 100.4, "LC-ωPBE-D3(BJ)": 120.9, "ωB97M-V in C-PCM": 88.2}, "energy_without_thermal_terms_by_ωB97M-V_kJ_per_mol": 26.7, "centre": "Si2", "centre's_charge": 1.01, "centre's_neighbours": [{"atoms": "Si2–Si5", "group": "SiH₃, which leaves", "length_ang": 3.693, "bond_order": 0.07, "charge": -0.28}, {"atoms": "Si2–O1", "group": "OH", "length_ang": 1.68, "bond_order": 0.68, "charge": -0.88, "hydrogen_bonds_accepted": 2, "angle_from_the_leaving_atom": 63}, {"atoms": "Si2–Si3", "group": "SiH₃", "length_ang": 2.356, "bond_order": 0.93, "charge": 0.33, "angle_from_the_leaving_atom": 76}, {"atoms": "Si2–Si4", "group": "SiH₃", "length_ang": 2.356, "bond_order": 0.94, "charge": 0.34, "angle_from_the_leaving_atom": 81}, {"atoms": "Si2–O6", "group": "OH", "length_ang": 1.68, "bond_order": 0.73, "charge": -0.84, "hydrogen_bonds_accepted": 1, "angle_from_the_leaving_atom": 167}], "other_changing_bonds": [{"atoms": "O6–H22", "length_ang": 1.456, "bond_order": 0.23}, {"atoms": "F7–H22", "length_ang": 0.998, "bond_order": 0.58}]}, {"point": "intermediate 1", "what": "an intermediate with the bond broken and a new group on the centre", "molecules": "Si₃H₈O₂ + SiH₃⁻ + HF + 3 H₂O", "free_energy_at_25_C_kJ_per_mol": {"ωB97M-V": 85.0, "PBE0-D3(BJ)": 83.8, "r²SCAN-D4": 76.8, "LC-ωPBE-D3(BJ)": 104.9, "ωB97M-V in C-PCM": 72.1}, "energy_without_thermal_terms_by_ωB97M-V_kJ_per_mol": 6.4, "centre": "Si2", "centre's_charge": 1.02, "centre's_neighbours": [{"atoms": "Si2–Si5", "group": "SiH₃, which leaves", "length_ang": 4.18, "bond_order": 0, "charge": -0.27}, {"atoms": "Si2–O1", "group": "OH", "length_ang": 1.667, "bond_order": 0.75, "charge": -0.89, "hydrogen_bonds_accepted": 1, "angle_from_the_leaving_atom": 48}, {"atoms": "Si2–Si3", "group": "SiH₃", "length_ang": 2.354, "bond_order": 0.94, "charge": 0.34, "angle_from_the_leaving_atom": 70}, {"atoms": "Si2–Si4", "group": "SiH₃", "length_ang": 2.352, "bond_order": 0.94, "charge": 0.34, "angle_from_the_leaving_atom": 147}, {"atoms": "Si2–O6", "group": "OH", "length_ang": 1.669, "bond_order": 0.74, "charge": -0.9, "hydrogen_bonds_accepted": 1, "angle_from_the_leaving_atom": 99}]}, {"point": "saddle 2", "what": "Between the two ends of its descents, H27 moves from O10 to Si5.", "unstable_mode_per_cm": "1034i", "that_mode_mostly_changes": ["O10–H27", "Si5–H27"], "free_energy_at_25_C_kJ_per_mol": {"ωB97M-V": 89.6, "PBE0-D3(BJ)": 84.6, "r²SCAN-D4": 70.8, "LC-ωPBE-D3(BJ)": 107.0, "ωB97M-V in C-PCM": 78.0}, "energy_without_thermal_terms_by_ωB97M-V_kJ_per_mol": 22.2, "centre": "Si2", "centre's_charge": 1.05, "centre's_neighbours": [{"atoms": "Si2–Si5", "group": "SiH₃, which leaves", "length_ang": 4.065, "bond_order": 0, "charge": -0.02}, {"atoms": "Si2–O1", "group": "OH", "length_ang": 1.679, "bond_order": 0.71, "charge": -0.89, "hydrogen_bonds_accepted": 1, "angle_from_the_leaving_atom": 111}, {"atoms": "Si2–Si3", "group": "SiH₃", "length_ang": 2.364, "bond_order": 0.91, "charge": 0.29, "angle_from_the_leaving_atom": 71}, {"atoms": "Si2–Si4", "group": "SiH₃", "length_ang": 2.351, "bond_order": 0.94, "charge": 0.33, "angle_from_the_leaving_atom": 142}, {"atoms": "Si2–O10", "group": "OH", "length_ang": 1.634, "bond_order": 0.84, "charge": -0.97, "hydrogen_bonds_accepted": 1, "angle_from_the_leaving_atom": 43}], "other_changing_bonds": [{"atoms": "Si5–H27", "length_ang": 1.87, "bond_order": 0.51}, {"atoms": "O10–H27", "length_ang": 1.207, "bond_order": 0.42}]}, {"point": "the products' complex", "molecules": "Si₃H₈O₂ + SiH₄ + F⁻ + 3 H₂O", "free_energy_at_25_C_kJ_per_mol": {"ωB97M-V": -51.8, "PBE0-D3(BJ)": -32.9, "r²SCAN-D4": -49.2, "LC-ωPBE-D3(BJ)": -36.6, "ωB97M-V in C-PCM": -62.6}, "energy_without_thermal_terms_by_ωB97M-V_kJ_per_mol": -123.8, "centre": "Si2", "centre's_charge": 1.07, "centre's_neighbours": [{"atoms": "Si2–Si5", "group": "SiH₄, which leaves", "length_ang": 4.14, "bond_order": 0, "charge": 0.58}, {"atoms": "Si2–O1", "group": "OH", "length_ang": 1.648, "bond_order": 0.79, "charge": -0.95, "hydrogen_bonds_accepted": 0}, {"atoms": "Si2–Si3", "group": "SiH₃", "length_ang": 2.359, "bond_order": 0.92, "charge": 0.31}, {"atoms": "Si2–Si4", "group": "SiH₃", "length_ang": 2.358, "bond_order": 0.92, "charge": 0.32}, {"atoms": "Si2–O8", "group": "OH", "length_ang": 1.658, "bond_order": 0.75, "charge": -0.89, "hydrogen_bonds_accepted": 1}], "imaginary_modes_counted_as_real_per_cm": ["2i"]}], "barrier": {"at_25_C_kJ_per_mol": {"ωB97M-V": 100.3, "PBE0-D3(BJ)": 103.4, "r²SCAN-D4": 100.4, "LC-ωPBE-D3(BJ)": 120.9, "ωB97M-V in C-PCM": 88.2}, "range_over_the_methods_kJ_per_mol": 32.7, "that_range_as_percent_of_ωB97M-V's_barrier": 33, "by_ωB97M-V_it_runs": "from the separate reactants to saddle 1", "its_parts_by_ωB97M-V_kJ_per_mol": {"energy_in_a_vacuum": -51.2, "the_continuum": 77.8, "zero_point_energy": 6.7, "thermal_enthalpy": -6.7, "minus_T_times_entropy": 73.6}, "the_same_rise_by_the_structures'_B3LYP-D4_kJ_per_mol": 110.3}, "rates": [{"celsius": 25, "barrier_by_ωB97M-V_kJ_per_mol": 100.3, "log10_of_the_rate_per_second_with_1_mol_per_L_of_etchant": {"ωB97M-V": -4.8, "PBE0-D3(BJ)": -5.3, "r²SCAN-D4": -4.8, "LC-ωPBE-D3(BJ)": -8.4, "ωB97M-V in C-PCM": -2.7}, "log10_of_the_dilute_rate_constant_from_the_separate_reactants_by_ωB97M-V_L_per_mol_s": -4.8}, {"celsius": 80, "barrier_by_ωB97M-V_kJ_per_mol": 113.3, "log10_of_the_rate_per_second_with_1_mol_per_L_of_etchant": {"ωB97M-V": -3.9, "PBE0-D3(BJ)": -4.3, "r²SCAN-D4": -3.9, "LC-ωPBE-D3(BJ)": -6.9, "ωB97M-V in C-PCM": -2.1}}], "net_reaction": {"about": "That bond's reaction with the neutral reagent, between separate molecules in the continuum with no explicit water, each at 1 mol/L but for water, which is pure. Against eight measured equilibria, ωB97M-V's net reactions are 28 kJ/mol (109%) too favourable for the four in which HF replaces a borate's OH, and 6 (47%) off on average for the rest.", "smiles": "O + O[Si]([SiH3])([SiH3])[SiH3] >> O[Si](O)([SiH3])[SiH3] + [SiH4]", "free_energy_at_25_C_kJ_per_mol": {"ωB97M-V": -99.7, "PBE0-D3(BJ)": -76.8, "r²SCAN-D4": -91.1, "LC-ωPBE-D3(BJ)": -84.8, "CCSD(T)": -93.1, "ωB97M-V in C-PCM": -104.0}, "energy_without_thermal_terms_by_ωB97M-V_kJ_per_mol": -84.3}, "other_saddles_or_held_points": {"about": "These are the structures' own B3LYP-D4 energies, with no thermal terms, above the reactants' complex. None is on the paths above.", "list": [{"between": ["the reactants' complex", "an adduct"], "is_a_saddle": true, "energy_kJ_per_mol": 75.7, "changing_bonds_ang": ["Si–O 2.10", "O–H 1.18", "F–H 1.17"]}, {"between": ["intermediate 1", "an adduct"], "is_a_saddle": true, "energy_kJ_per_mol": 92.4, "changing_bonds_ang": ["Si–Si 3.37"]}]}, "starts_in_the_search": 8132, "series": ["Si–SiH₃, with OH or SiH₃ on the centre, in which what changes is the number of SiH₃ groups on the centre", "Si(OH)–SiH₃, with SiH₃ or GeH₃ on the centre, in which what changes is the number of GeH₃ groups on the centre", "M(OH) with three M′H₃ groups, one of which leaves, in which what changes is the elements M and M′", "Si(SiH₃)(OH)R–SiH₃, in which what changes is the group R on the centre", "Si(SiH₃)₂(OH)–SiH₃ with each etchant"], "structures_ang": {"the separate cluster": ["O 1.769 0.957 -0.796", "Si 0.400 0.199 -0.180", "Si 0.738 -2.098 -0.523", "Si 0.139 0.630 2.121", "Si -1.545 0.896 -1.312", "H 1.812 1.925 -0.749", "H 1.955 -2.570 0.191", "H -0.440 -2.839 0.001", "H 0.890 -2.403 -1.970", "H 1.317 0.153 2.893", "H -0.026 2.088 2.373", "H -1.073 -0.075 2.619", "H -1.761 2.358 -1.143", "H -2.724 0.178 -0.758", "H -1.449 0.602 -2.767"], "the reactants' complex": ["O 0.338 -0.730 1.032", "Si 1.206 -0.886 -0.380", "Si 2.842 0.796 -0.569", "Si 2.262 -2.986 -0.381", "Si -0.174 -0.761 -2.286", "O -2.444 -1.018 1.105", "F 0.238 1.541 2.054", "O -2.063 0.885 3.243", "O -3.045 1.138 -0.556", "O -0.848 2.664 -0.011", "H 0.318 0.194 1.467", "H 3.697 0.514 -1.754", "H 3.713 0.849 0.636", "H 2.221 2.135 -0.756", "H 3.211 -3.113 0.758", "H 3.022 -3.161 -1.648", "H 1.267 -4.089 -0.278", "H -0.666 0.621 -2.530", "H 0.615 -1.184 -3.477", "H -1.351 -1.662 -2.165", "H -2.704 -0.299 0.484", "H -1.463 -1.030 1.051", "H -1.201 1.187 2.865", "H -2.339 0.187 2.614", "H -2.259 1.715 -0.375", "H -0.198 2.611 -0.728", "H -3.801 1.626 -0.197", "H -0.395 2.257 0.782"], "saddle 1": ["O -0.875 0.434 0.230", "Si 0.725 -0.026 0.004", "Si 0.977 -2.328 0.437", "Si 2.203 1.368 1.199", "Si -0.679 -0.464 3.392", "O 1.000 0.268 -1.627", "F 0.902 2.540 -2.544", "O -0.456 -1.296 -3.148", "O -2.618 -0.763 -1.572", "O -1.476 2.969 -0.901", "H -1.078 0.253 1.205", "H -0.329 -3.028 0.309", "H 1.511 -2.555 1.805", "H 1.927 -2.943 -0.533", "H 3.267 1.891 0.297", "H 1.480 2.526 1.785", "H 2.858 0.605 2.292", "H -1.521 0.249 4.446", "H 0.654 -0.393 4.125", "H -1.042 -1.893 3.778", "H -1.314 -1.188 -2.662", "H 0.965 1.610 -2.189", "H -3.201 -0.084 -1.946", "H -0.228 -2.235 -3.065", "H -2.091 -0.296 -0.883", "H 0.510 -0.343 -2.266", "H -0.729 3.011 -1.523", "H -1.343 2.110 -0.446"], "intermediate 1": ["O -0.946 0.489 -0.531", "Si -0.796 -0.894 0.385", "Si -0.569 -2.804 -0.971", "Si -2.685 -0.912 1.785", "Si 0.778 0.148 -3.344", "O 0.605 -0.822 1.289", "F 2.529 2.752 0.273", "O 0.447 1.126 3.120", "O -0.172 2.756 1.002", "O 2.467 0.433 -0.379", "H -0.349 0.509 -1.346", "H -1.592 -2.799 -2.049", "H 0.781 -2.891 -1.587", "H -0.780 -4.024 -0.143", "H -2.808 0.374 2.522", "H -3.920 -1.113 0.980", "H -2.589 -2.016 2.777", "H -0.256 -0.745 -4.009", "H 2.025 -0.566 -3.846", "H 0.762 1.293 -4.345", "H -0.303 1.030 3.727", "H 2.514 1.761 -0.004", "H 0.752 2.902 0.715", "H 0.163 1.805 2.456", "H -0.495 2.043 0.409", "H 0.590 -0.170 2.047", "H 1.926 0.390 -1.214", "H 1.921 -0.056 0.283"], "saddle 2": ["O -0.754 1.507 0.476", "Si 0.783 0.867 0.691", "Si 0.814 -0.238 2.781", "Si 2.177 2.759 0.658", "Si 0.795 -3.150 0.067", "O -1.290 2.530 -2.047", "F -2.789 -0.254 0.512", "O -0.447 -0.070 -2.673", "O -2.201 -1.570 -1.386", "O 1.211 -0.156 -0.509", "H -1.518 0.889 0.561", "H -0.312 -1.202 2.928", "H 2.087 -0.977 3.000", "H 0.683 0.762 3.879", "H 2.079 3.471 -0.647", "H 3.598 2.362 0.855", "H 1.824 3.728 1.733", "H 0.885 -3.672 1.482", "H 1.622 -4.177 -0.675", "H -0.602 -3.628 -0.301", "H -1.144 2.270 -1.107", "H -2.239 2.714 -2.112", "H -1.556 -1.012 -1.928", "H -0.806 0.844 -2.623", "H -1.676 -2.329 -1.069", "H -2.540 -0.849 -0.322", "H 1.082 -1.333 -0.270", "H 0.234 -0.087 -1.951"], "the products' complex": ["O 0.743 -1.615 -1.349", "Si 1.038 -0.587 -0.096", "Si 1.406 -1.767 1.914", "Si 2.902 0.698 -0.752", "Si -0.088 2.065 2.878", "O -2.568 -1.281 0.515", "F -1.627 -2.425 -1.688", "O -0.268 0.390 0.204", "O -1.186 1.734 -1.908", "O -2.237 -0.413 -3.189", "H -0.194 -1.985 -1.468", "H 0.150 -2.378 2.430", "H 2.386 -2.864 1.679", "H 1.963 -0.887 2.976", "H 3.371 1.572 0.357", "H 4.041 -0.170 -1.160", "H 2.553 1.571 -1.908", "H -0.015 2.833 4.150", "H -1.014 2.768 1.960", "H -0.590 0.705 3.182", "H -2.298 -1.775 -0.299", "H -1.864 -0.606 0.588", "H -0.461 2.066 -2.460", "H -0.588 0.957 -0.555", "H 1.271 1.999 2.294", "H -1.579 0.978 -2.421", "H -2.044 -1.216 -2.622", "H -3.203 -0.368 -3.253"]}, "run_times": ["search by a learned potential (OrbMol-v2) plus a model of solvation (28 atoms): 634 s on 32 vCPUs (AMD EPYC).", "convergence of saddles, with the descents to their ends, by B3LYP-D4 in C-PCM water, in PySCF, 6 runs (28 atoms): 506 to 2,265 s each on 8 vCPUs (AMD EPYC, Intel Xeon).", "relaxation of the lowest candidates by B3LYP-D4 in C-PCM water, in PySCF, 3 runs (28 atoms): 400 to 507 s each on 8 vCPUs (AMD EPYC, Intel Xeon).", "vibrations by B3LYP-D4 in C-PCM water, in PySCF, 5 runs (28 atoms): 450 to 618 s each on 32 vCPUs (AMD EPYC).", "def2-TZVPD single points in PySCF, in four functionals in SMD water, and in ωB97M-V also in C-PCM and a vacuum, 14 runs (3 to 28 atoms): 18 to 1,345 s each on 4 vCPUs (AMD EPYC, Intel Xeon).", "search by a learned potential (OrbMol-v2) plus a model of solvation, 3 runs (13 to 15 atoms): 21 to 417 s each on 16 vCPUs (AMD EPYC).", "relaxation of the lowest candidates by B3LYP-D4 in C-PCM water, in PySCF, 5 runs (3 to 15 atoms): 15 to 125 s each on 4 vCPUs (AMD EPYC).", "vibrations by B3LYP-D4 in C-PCM water, in PySCF (15 atoms): 125 s on 16 vCPUs (AMD EPYC).", "vibrations by B3LYP-D4 in C-PCM water, in PySCF, 4 runs (3 to 13 atoms): 7 to 368 s each on 4 vCPUs (AMD EPYC).", "search by a learned potential (OrbMol-v2) plus a model of solvation, 2 runs (3 to 5 atoms): 10 to 16 s each on 4 vCPUs (AMD EPYC)."]}